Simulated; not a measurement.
{"conductor": "Mo (bcc)", "boundary": "Σ5 (310)[001] symmetric tilt boundary", "disorientation_deg": 36.9, "guest": "W", "series": ["The resistance that guests add to the Σ5 (310)[001] symmetric tilt boundary of Mo (bcc)", "The resistance that W adds to conductors' grain boundaries"], "method": "Landauer transmission at zero bias between two semi-infinite perfect crystals, from plane-wave PAW DFT in our DFT code, in r²SCAN, PBEsol and LAK (the meta-GGA of Lebeda, Aschebrock and Kümmel), all on one structure. The junction's potential comes from a slab of 49 atoms, with about 15 Å or more of each crystal, k-points that span 38 Å or more, a Gaussian smearing of 0.1 eV and no search for lower electronic states. Each crystal's potential comes from a bulk run of its own. The plane waves fade out smoothly around 450 eV in r²SCAN, 330 eV in PBEsol and 570 eV in LAK. The conductance per area, G, is averaged over the electrons' energies at 300 K, with the atoms at rest, and is summed over 1,698 inequivalent k-points in r²SCAN, which the program refined. With G₁ and G₂ the perfect crystals' ballistic conductances, the specific resistance is 1/G − (1/G₁ + 1/G₂)/2, a formula that takes the arriving electrons' directions to be randomised. 1 fΩ m² is 10⁻¹⁵ Ω m². Those sizes and methods are of the cell with 6.37 guests per nm². The clean boundary has the same cutoffs, in its own repeat.", "structure_found_by": "The clean boundary is flat, ordered and at 0 K. 1,734 trials on interatomic potentials, ranked by the learned potential PET-MAD, proposed its forms. r²SCAN relaxed the best in a periodic bicrystal, whose boundaries are about 13 Å apart, and this is the lowest that ended soundly, or the simplest that ties with it. It was then set between two perfect crystals at r²SCAN's lattice, which were held at the offset of that bicrystal's grains, and r²SCAN relaxed the 19 Å between them again, in a slab with about 7 Å or more of each. At 1.27 guests per nm², a learned potential proposed the guest's sites, r²SCAN relaxed 4 of them, and the lowest sound one was taken. Each denser cell starts from that site in a smaller repeat, with no new search, so it needn't be the lowest form at its coverage, and whether it would form wasn't calculated. Every cell was relaxed as a bicrystal with guests at one of its two boundaries, whose grains could part and slide, and then between perfect crystals as the clean one was. The guests are an ordered array, and not a random one. The dilute guest had no moment over 0.1 μB, so no cell has spin.", "tests": "On 15 ordered grain boundaries in 11 conductors, 25 Å of each crystal in the slab changed the resistance by at most 0.5%. Relaxing a region about 10 Å thicker around each of those boundaries changed its resistance by at most 2%. As a second code, SIESTA with TBtrans repeated 200 of our smaller ordered boundaries in PBEsol, on the same structures and by the same formula. Of those, 95 had a guest, and 183 were drawn at random. It gave no result on 2 more. Our DFT code's whole resistance differed from SIESTA's by a median 1.3%, and by at most 20%. In seven null tests, in which the guest was the host's own atom in a shaken supercell, the resistance came within 1.5% of the clean boundary's, and our margin for a real change is twice that. Without the refined run, what the guests add in the main method moved by a median 0.2% of the clean boundary's resistance, and by at most 3%, in 51 cells of 19 cases. A null test at copper's coherent twin was then 3.6% off, so without that run the margin is 7% at a boundary that reflects under a tenth.", "lab_check": "We found no usable measurement of what a known amount of an impurity adds to a boundary's resistance. On elemental metals' clean boundaries this method missed its lab check, as in earlier studies, since real polycrystals resisted up to several times as much.", "the_dilute_site": {"about": "In r²SCAN, PBEsol and RPBE, on r²SCAN's structures, scaled to each method's lattice, at a fixed length and at 0 K. A negative energy favours the boundary over the guest's lowest site in the bulk. In 20 tests, twice the area moved such an energy by about 0.04 eV on average (3 to 6% of the mean size), and by 0.2 eV at most. The lab check above isn't of these energies.", "sort": "in place of Mo", "distance_from_the_boundary's_plane_A": 3.11, "segregation_energy_eV": {"r²SCAN": 0.02, "PBEsol": 0.02, "RPBE": 0.02}}, "by_coverage": [{"guests_per_nm2": 1.27, "guests'_spacing_along_their_rows_and_between_those_A": [9.3, 8.4], "doubts": ["Some of these results are doubtful; see the notes after them."], "results": {"r²SCAN": {"specific_resistance_fOhm_m2": 0.671, "conductance_per_fOhm_m2": 0.6728, "perfect_crystal's_ballistic_conductance_per_fOhm_m2": 1.23, "percent_of_channels_reflected": 45.2, "program's_estimate_of_the_k_sum's_error_in_the_conductance_percent": 0.8}, "PBEsol": {"specific_resistance_fOhm_m2": 0.638, "conductance_per_fOhm_m2": 0.7, "perfect_crystal's_ballistic_conductance_per_fOhm_m2": 1.27, "percent_of_channels_reflected": 44.7, "program's_estimate_of_the_k_sum's_error_in_the_conductance_percent": 0.9}, "LAK": {"specific_resistance_fOhm_m2": 0.71, "conductance_per_fOhm_m2": 0.643, "perfect_crystal's_ballistic_conductance_per_fOhm_m2": 1.18, "percent_of_channels_reflected": 45.6, "program's_estimate_of_the_k_sum's_error_in_the_conductance_percent": 0.8}}, "clean_boundary's_specific_resistance_fOhm_m2": {"r²SCAN": 0.668, "PBEsol": 0.638, "LAK": 0.703}, "added_resistance_fOhm_m2": {"r²SCAN": 0.003, "PBEsol": 0.001, "LAK": 0.007}, "added_as_percent_of_the_clean": {"r²SCAN": 1, "PBEsol": 0, "LAK": 1}, "agreement": "The change is within our margin of 3% in every method.", "in_r²SCAN": {"guest's_neighbours_within_1.25_times_its_shortest_bonds_A": {"Mo": [2.64, 2.7, 2.72, 2.73, 2.73, 2.73, 2.74, 2.75, 3.14, 3.15, 3.15, 3.15, 3.17, 3.29]}, "widening_over_the_clean_boundary_A": 0.0, "grains'_slide_from_the_start_A": 0.01, "largest_change_in_a_distance_under_3.5_A_from_the_start_A": 0.01, "guest's_Bader_charge_e": -0.16}, "notes_on_the_results": {"doubts": ["In r²SCAN and PBEsol and LAK this cell or the clean one lacks the second, refined self-consistent run, so their difference is less sure."]}}, {"guests_per_nm2": 3.19, "guests'_spacing_along_their_rows_and_between_those_A": [5.2, 6.0], "doubts": ["Some of these results are doubtful; see the notes after them."], "results": {"r²SCAN": {"specific_resistance_fOhm_m2": 0.683, "conductance_per_fOhm_m2": 0.6677, "perfect_crystal's_ballistic_conductance_per_fOhm_m2": 1.23, "percent_of_channels_reflected": 45.6, "program's_estimate_of_the_k_sum's_error_in_the_conductance_percent": 0.7}, "PBEsol": {"specific_resistance_fOhm_m2": 0.648, "conductance_per_fOhm_m2": 0.6957, "perfect_crystal's_ballistic_conductance_per_fOhm_m2": 1.27, "percent_of_channels_reflected": 45.1, "program's_estimate_of_the_k_sum's_error_in_the_conductance_percent": 0.7}, "LAK": {"specific_resistance_fOhm_m2": 0.726, "conductance_per_fOhm_m2": 0.6369, "perfect_crystal's_ballistic_conductance_per_fOhm_m2": 1.18, "percent_of_channels_reflected": 46.2, "program's_estimate_of_the_k_sum's_error_in_the_conductance_percent": 0.7}}, "clean_boundary's_specific_resistance_fOhm_m2": {"r²SCAN": 0.668, "PBEsol": 0.638, "LAK": 0.703}, "added_resistance_fOhm_m2": {"r²SCAN": 0.015, "PBEsol": 0.01, "LAK": 0.023}, "added_as_percent_of_the_clean": {"r²SCAN": 2, "PBEsol": 2, "LAK": 3}, "agreement": "The change is within our margin of 3% in some of the methods.", "in_r²SCAN": {"guest's_neighbours_within_1.25_times_its_shortest_bonds_A": {"Mo": [2.64, 2.71, 2.72, 2.72, 2.73, 2.73, 2.74, 2.75, 3.14, 3.15, 3.15, 3.15, 3.17, 3.29]}, "widening_over_the_clean_boundary_A": 0.01, "grains'_slide_from_the_start_A": 0.01, "largest_change_in_a_distance_under_3.5_A_from_the_start_A": 0.04, "guest's_Bader_charge_e": -0.16}, "notes_on_the_results": {"doubts": ["In r²SCAN and PBEsol and LAK this cell or the clean one lacks the second, refined self-consistent run, so their difference is less sure."]}}, {"guests_per_nm2": 6.37, "guests'_spacing_along_their_rows_and_between_those_A": [3.2, 5.0], "doubts": ["Some of these results are doubtful; see the notes after them."], "results": {"r²SCAN": {"specific_resistance_fOhm_m2": 0.701, "conductance_per_fOhm_m2": 0.6598, "perfect_crystal's_ballistic_conductance_per_fOhm_m2": 1.23, "percent_of_channels_reflected": 46.3, "program's_estimate_of_the_k_sum's_error_in_the_conductance_percent": 0.7}, "PBEsol": {"specific_resistance_fOhm_m2": 0.665, "conductance_per_fOhm_m2": 0.6875, "perfect_crystal's_ballistic_conductance_per_fOhm_m2": 1.27, "percent_of_channels_reflected": 45.7, "program's_estimate_of_the_k_sum's_error_in_the_conductance_percent": 0.8}, "LAK": {"specific_resistance_fOhm_m2": 0.75, "conductance_per_fOhm_m2": 0.6273, "perfect_crystal's_ballistic_conductance_per_fOhm_m2": 1.19, "percent_of_channels_reflected": 47.1, "program's_estimate_of_the_k_sum's_error_in_the_conductance_percent": 0.7}}, "clean_boundary's_specific_resistance_fOhm_m2": {"r²SCAN": 0.668, "PBEsol": 0.638, "LAK": 0.703}, "added_resistance_fOhm_m2": {"r²SCAN": 0.033, "PBEsol": 0.027, "LAK": 0.047}, "added_as_percent_of_the_clean": {"r²SCAN": 5, "PBEsol": 4, "LAK": 7}, "agreement": "All 3 methods with a value have it raise the resistance, by 4% to 7%.", "in_r²SCAN": {"guest's_neighbours_within_1.25_times_its_shortest_bonds_A": {"Mo": [2.64, 2.7, 2.72, 2.73, 2.73, 2.73, 2.74, 2.75, 3.14, 3.15, 3.17, 3.3], "W": [3.15, 3.15]}, "widening_over_the_clean_boundary_A": 0.01, "grains'_slide_from_the_start_A": 0.02, "largest_change_in_a_distance_under_3.5_A_from_the_start_A": 0.04, "guest's_Bader_charge_e": -0.11}, "notes_on_the_results": {"doubts": ["In r²SCAN and PBEsol and LAK this cell or the clean one lacks the second, refined self-consistent run, so their difference is less sure."]}}], "the_boundary": {"about": "In r²SCAN, for the clean boundary in the periodic bicrystal. A bond joins atoms within 3.8 Å. An atom is disturbed if its neighbours lie, as a root mean square, over a tenth of the shortest bond from their places in either grain.", "lattice_constants_A": [3.151, 3.151, 3.151], "energy_J_m2": 1.835, "excess_volume_A3_per_A2": 0.24, "repeat's_area_A2": 15.7, "the_boundary's_plane_is": "no mirror or glide plane", "disturbed_atoms_per_nm2": 31.9, "net_bonds_missing_per_nm2": 12.7, "shortest_distances_A": {"bicrystal": {"Mo–Mo": 2.53}, "bulk": {"Mo–Mo": 2.73}}}, "structure_at_6.37_guests_per_nm2": {"guest's_place_among_the_atoms_between_counted_from_0": 6, "repeat_in_the_plane_A": [[3.1508, 0.0, 0.0], [1.5754, 4.9818, 0.0]], "lower_crystal": {"fills_the_heights_below_A": 3.61, "vectors_A": [[3.1508, 0.0, 0.0], [-1.5754, 4.9818, 0.0], [-1.5754, 1.9927, 0.9964]], "atoms_A": [["Mo", 1.247, 3.487, 7.097]]}, "atoms_between_A": [["Mo", 1.248, 2.493, 4.107], ["Mo", 2.819, 4.484, 5.11], ["Mo", 2.816, 1.493, 6.099], ["Mo", 1.247, 3.49, 7.106], ["Mo", 1.247, 0.499, 8.1], ["Mo", 2.818, 2.485, 9.086], ["W", 4.387, 4.494, 10.095], ["Mo", 1.257, 1.485, 11.095], ["Mo", 2.736, 3.481, 12.023], ["Mo", 3.158, 0.537, 13.209], ["Mo", 3.598, 3.475, 14.408], ["Mo", 1.913, 1.478, 15.327], ["Mo", 1.936, 4.49, 16.322], ["Mo", 3.505, 2.481, 17.331], ["Mo", 1.926, 0.496, 18.314], ["Mo", 1.926, 3.487, 19.308], ["Mo", 3.507, 1.488, 20.313], ["Mo", 3.504, 4.478, 21.304], ["Mo", 1.925, 2.488, 22.306]], "upper_crystal": {"fills_the_heights_above_A": 22.803, "vectors_A": [[-3.1508, 0.0, 0.0], [1.5754, -4.9818, 0.0], [1.5754, -1.9927, 0.9964]], "atoms_A": [["Mo", 1.926, 3.483, 19.316]]}}, "notes_on_the_results": {"doubts": ["In r²SCAN the guest hardly binds to this boundary, if at all, so it wouldn't gather there. Its site lies 3.1 Å from the plane, inside a grain."]}, "run_times": ["r²SCAN relaxation between two leads, in our DFT code, 2 runs (33 atoms): 31 to 52 s each on 16 vCPUs (AMD EPYC).", "r²SCAN relaxation of a bicrystal and its third vector, in our DFT code (130 atoms): 101 s on 32 vCPUs (AMD EPYC).", "r²SCAN relaxation of a bicrystal and its third vector, in our DFT code (130 atoms): 11 s on one H200.", "r²SCAN relaxation between two leads, in our DFT code (165 atoms): 904 s on 32 vCPUs (Intel Xeon).", "r²SCAN transmission in our DFT code (245 atoms): 4,845 s on 32 vCPUs (AMD EPYC).", "PBEsol transmission in our DFT code (245 atoms): 10,002 s on 32 vCPUs (AMD EPYC 9755).", "LAK transmission in our DFT code, in which at least one calculation stopped for want of memory (245 atoms): 1,201 s on 32 vCPUs (Intel Xeon).", "LAK transmission in our DFT code (245 atoms): 9,095 s on 32 vCPUs (Intel Xeon).", "r²SCAN transmission in our DFT code, 2 runs (49 atoms): 608 to 1,704 s each on 16 vCPUs (AMD EPYC).", "PBEsol transmission in our DFT code, 2 runs (49 atoms): 1,036 to 1,382 s each on 16 vCPUs (Intel Xeon 6975P-C, Intel Xeon Platinum 8488C).", "LAK transmission in our DFT code, 2 runs (49 atoms): 932 to 961 s each on 16 vCPUs (AMD EPYC).", "r²SCAN relaxation of a bicrystal and its third vector, in our DFT code, 4 runs (26 to 52 atoms): 18 to 90 s each on 16 vCPUs (AMD EPYC, Intel Xeon).", "r²SCAN relaxation between two leads, in our DFT code (66 atoms): 13 s on one H100.", "r²SCAN transmission in our DFT code (98 atoms): 107 s on one H100.", "PBEsol transmission in our DFT code (98 atoms): 119 s on one H100.", "LAK transmission in our DFT code (98 atoms): 133 s on one H100."]}